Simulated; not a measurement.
{"formula": "Ca3GaAs3", "space_group": "P6_3/m", "property": "relaxed structure and formation energy", "method": {"name": "r²SCAN+rVV10", "program": "dft"}, "notes": ["A learned potential took the relaxation's first steps, and DFT finished it. No distortion of lower symmetry was looked for, except any that an order of spins or orbitals brings, so the crystal may be unstable against one.", "The hull is built from a list of measured and predicted phases of these elements, in the same method. Most of those were relaxed by a learned potential and then loosely by DFT, which in a few left the potential's cell as it was.", "The formation energy is relative to fcc Ca, α-Ga and grey As.", "The gap in r²SCAN+rVV10 is typically 20 to 30% too narrow, by our tests."], "values": {"formation_energy_eV_per_atom": -1.123, "energy_above_hull_meV_per_atom": 87, "cohesive_energy_eV_per_atom": 3.82, "band_gap_eV": 1.38, "gap_is_direct": false, "least_direct_gap_eV": 1.82, "density_g_per_cm3": 3.57, "volume_Å3_per_atom": 27.58, "magnetic_order": "none", "dimensions_of_bonding": 3, "is_polar": false, "nearest_neighbours_Å": {"Ga–As": 2.39, "Ca–As": 2.89}, "neighbours": {"Ca": "5 As at 2.89 to 3.02 Å", "Ga": "3 As at 2.39 Å [GaAs₃ trigonal plane]", "As": "1 Ga at 2.39 Å and 5 Ca at 2.89 to 3.02 Å"}, "shortest_distances_of_other_pairs_Å": {"Ca–Ga": 3.28}, "lowest_mixture_of_other_formulas": [{"formula": "Ca3Ga2As4", "space_group": "Pnnm", "share_of_atoms": 0.482, "formation_energy_eV_per_atom": -1.043, "structure_is_by_analogy": true}, {"formula": "Ca14GaAs11", "space_group": "I4_1/acd", "share_of_atoms": 0.464, "formation_energy_eV_per_atom": -1.367, "structure_is_from": "the Materials Project"}, {"formula": "CaGaAs", "space_group": "Cmcm", "share_of_atoms": 0.054, "formation_energy_eV_per_atom": -0.959, "structure_is_by_analogy": true}], "energy_above_that_mixture_meV_per_atom": 67}, "measured": ["Measured on Ca3GaAs3 (orthorhombic, Pnma): density 4.02 g/cm³ (calculated from X-ray cell)."], "structure": {"cell": {"a": 8.603, "c": 6.023}, "sites": [["Ca", "6h", 0.3572, 0.0594, 0.25], ["Ga", "2c", "1/3", "2/3", 0.25], ["As", "6h", 0.068, 0.6904, 0.25]], "relaxed_in": "r²SCAN+rVV10", "before_relaxation": {"source": "a calculated one from the Alexandria database", "space_group": "P6_3/m", "cell": {"a": 8.707, "c": 6.069}, "sites": [["Ca", "6h", 0.3583, 0.0578, 0.25], ["Ga", "2c", "1/3", "2/3", 0.25], ["As", "6h", 0.0674, 0.6914, 0.25]]}}, "notes_on_the_results": {"notes": ["Through its 5 As, Ca shares edges with 6 Ca and 1 Ga, and corners with 8 Ca (Ca–As–Ca 95 to 174°) and 3 Ga. Through its 3 As, Ga shares edges with 3 Ca, and corners with 9 Ca.", "The crystal lies 87 meV per atom above another structure of this formula, one from the Materials Project in space group Pnma. That structure has a formation energy of −1.210 eV per atom and 24.2 Å³ per atom, and is listed with 28 atoms in its primitive cell. On its own mesh of k-points, that structure's gap is 0.7 eV in r²SCAN+rVV10 (a full calculation, which looks between those k-points, may find it up to 1 eV narrower, or closed). The Materials Project or the COD lists a sample in that space group.", "No moments survive from a start with parallel spins.", "The band gap is indirect, from a point near k = (0.13, 0.33, 0) to a point near k = (0.5, 0, 0.45). The least direct gap lies at a point near k = (0.5, 0, 0.38). Here k is in the reciprocal axes of the conventional cell."], "on_the_method": {"known_error": "On compounds with a large volume per atom in our tests, it missed measured formation enthalpies by 0.06 eV per atom and volumes by 1.7% on average. Its competing phases and elements may have used any of our builds. Put on one zero, their energies agreed within 0.13 meV per atom in nine of ten, but about one magnetic run in fifty ended in another state."}}, "run_times": {"relaxation_and_ground_state": ["The learned potential PET-MAD, first guess at the structure, which DFT may not use (14 atoms): 19 s on 4 vCPUs (AMD EPYC).", "r²SCAN+rVV10 single point, 2 runs (14 atoms): 12 s (36 k-points, spin-polarised) and 19 s (150 k-points) on 4 vCPUs (Intel Xeon).", "r²SCAN+rVV10 relaxation (14 atoms, 36 k-points, 6 steps): 10 s on 16 vCPUs (Intel Xeon).", "r²SCAN+rVV10 single point with band energies, 3 runs (14 atoms, 36 k-points): from 22 s (bands at 53 k-points) to 37 s (bands at 83 k-points) on 16 vCPUs (Intel Xeon), summing to 88 s.", "Together these used 29 vCPU-minutes."]}}